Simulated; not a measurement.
{"formula": "Mg2SnO4", "space_group": "Imma", "property": "point defect", "of": {"defect": "interstitial Sn"}, "method": {"name": "DD-RSH-CAM supercell at one k-point, with the atoms held where r²SCAN left them after a search in PBEsol, and corrected for its size", "program": "VASP 6.6.1, with our DFT code for the band gap and the permittivities, and pydefect 0.10.1 for the correction"}, "notes": ["Charges from +4 to 0 were calculated, in a supercell of 84 atoms whose images lie 10.5 Å apart. There, at one mean-value k-point, away from Γ, VASP relaxed 19 defect structures with PBEsol, and then, with r²SCAN, the best at each charge that the defect held. A relaxation stops, often at its first step in the second functional, once it is predicted to gain under 4 meV more in the first or 8 meV in the second, and that gain is counted. One that runs out of steps may have up to 50 meV left. The size correction (after Kumagai and Oba) uses a static permittivity of 7.5 to 8.8 by axis.", "Only its likeliest places were calculated, so a lower one may have been missed. Only the nearest neighbours are listed, so longer bonds may be left out.", "In our tests on nine oxides of Zn, Cd or main-group metals, DD-RSH-CAM's gap was always wider than the measured one, by 0.7 eV on average. So this gap may be too wide, and levels may lie nearer one edge or both than is given.", "The remaining notes are on the crystal's structure and ground state.", "The gap in r²SCAN is typically 20 to 30% too narrow, by our tests."], "caution": "Some of these results are doubtful; see the notes after them.", "values": {"host_band_gap_eV": 6.22, "stable_charges": null, "transition_levels": [{"charges": "+4/+2", "above_valence_band_eV": 3.83, "below_conduction_band_eV": 2.38}, {"charges": "+2/0", "above_valence_band_eV": null, "below_conduction_band_eV": null}]}, "structure": {"cell": {"a": 6.046, "b": 6.216, "c": 8.596}, "sites": [["Mg", "4c", 0.25, 0.25, 0.25], ["Mg", "4e", 0, 0.25, 0.6371], ["Sn", "4a", 0, 0, 0], ["O", "8h", 0, 0.0181, 0.2357], ["O", "8i", 0.2334, 0.25, 0.0037]], "relaxed_in": "r²SCAN", "starting_structure": "a calculated one from the Materials Project"}, "ground_state": {"method": "r²SCAN", "program": "our DFT code", "energy_above_hull_meV_per_atom": 10, "magnetic_order": "none"}, "notes_on_the_results": {"notes": ["VASP then ran DD-RSH-CAM on five of the defect's structures and on the perfect cell, with the atoms held. Those are the states that were stable in r²SCAN or might become so, and the hybrid hasn't tested any other charge. The valence-band top is the perfect cell's highest level, moved by r²SCAN's step from its k-point to the true top, and the gap of 6.2 eV is DD-RSH-CAM's by our DFT code. These values leave out spin–orbit coupling, which hardly changes the ground state's gap. DD-RSH-CAM's share of exact exchange falls from 100% at short range to 31% at long range, which is the inverse of the crystal's electronic permittivity, and is half way between at 0.3 Å.", "As the Fermi level rises through the gap, the defect's charge seems to go from +4 to +2, then 0. (+4/+2) lies 3.83 eV above the valence-band top and 2.38 eV below the conduction-band bottom. It takes more than one electron at once (negative U), and there the charge +3 lies 0.39 eV higher. (+2/0) isn't settled: at a charge of +1, no state was found that holds its electron, but with a calculated band mass of 0.33 free-electron masses that would be bound too tightly for a hydrogen-like model. Whatever that state's energy, the charges +2 and 0 cross 5.73 eV above the valence-band top and 0.49 eV below the conduction-band bottom. The charge of 0 may not be stable at all, since the state at a charge of +1 may lie lower. No negative state was found to be stable in the gap.", "Counting from the valence-band top, the study from r²SCAN's energies, in HSE06's gap of 4.5 eV, has (+4/+2) at 2.61 eV; (+2/+1) not settled; (+1/0) not settled. That puts (+4/+2) 1.87 eV below HSE06's conduction-band bottom. Not all of that study's levels are settled.", "At a charge of +2, it has 5 O at 2.05 to 2.45 Å, and one Mg atom has moved 1.5 Å away from it. At a charge of 0, it has 4 O at 2.12 to 2.41 Å and 2 Mg at 2.58 Å, and one O atom has moved 0.8 Å off its site. At a charge of +4, it has 6 O at 1.98 to 2.30 Å, and one Mg atom has moved 1.8 Å away from it.", "In DD-RSH-CAM some of the charge is in a band at a charge of +1, so that state is left out.", "No run was made at a negative charge, since the search stops where PBEsol shows no level of the defect's own for more electrons, so such a state isn't ruled out.", "These further numbers aren't settled. A state at a charge of +1 isn't counted, since some of the charge is in a band. If it is counted, then by DD-RSH-CAM's own states, at +4, +3, +2, +1 and 0, (+2/+1) lies 0.04 eV inside the conduction band. The energy of so spread an electron depends on the cell. At its one k-point, the perfect crystal's lowest empty level lies 0.82 eV above the conduction-band bottom, and the electron gains up to 0.55 eV by exchange with itself.", "The remaining notes are on the crystal's structure and ground state.", "The crystal lies 10 meV per atom above another structure of this formula, one from Alexandria in space group P4_122."], "on_the_method": {"known_error": "This sort of defect wasn't checked systematically, but donors' levels deeper than 0.1 eV were 0.4 eV from measured ones on average, and anion vacancies' 0.2 eV."}}, "run_times": {"this_property": ["Our DFT code, r²SCAN DFPT permittivity and Born charges with their ground state (14 atoms, 4×4×4 k-mesh, further k-points of its own for the field's response): 10 s on 16 vCPUs (AMD EPYC).", "Our DFT code, RPA@r²SCAN dielectric matrix at one q-point with its ground state (14 atoms, 4 k-points, 674 empty bands, 150 eV screening cutoff): 13 s on 16 vCPUs (Intel Xeon).", "Our DFT code, DD-RSH-CAM single point (14 atoms, 3×3×3 k-mesh): 22 s on 16 vCPUs (AMD EPYC).", "Our DFT code, DD-RSH-CAM's screened stand-in single point with band energies (14 atoms, 3×3×3 k-mesh, bands at 1 k-point): 21 s on 16 vCPUs (Intel Xeon).", "Our DFT code, r²SCAN single point (14 atoms, 4×4×4 k-mesh): 9 s on 4 vCPUs (AMD EPYC).", "Our DFT code, HSE06 single point with band energies (14 atoms, 3×3×3 k-mesh, bands at 1 k-point): 14 s on 16 vCPUs (AMD EPYC).", "Our DFT code, r²SCAN single point with band energies (14 atoms, 5×5×5 k-mesh, bands at 4 k-points): 11 s on 4 vCPUs (AMD EPYC).", "Our DFT code, r²SCAN DFPT Γ-point phonons, permittivity and Born charges with their ground state (14 atoms, 4×4×4 k-mesh, further k-points of its own for the field's response): 23 s on 16 vCPUs (AMD EPYC).", "pydefect, finite-size charge corrections, 21 runs: 1 to 4 s each on 4 vCPUs (AMD EPYC), summing to 68 s.", "Its runs, timed or not, include those on the perfect crystal, and the semilocal search for the defect's structures."]}}